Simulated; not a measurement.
{"formula": "La3Ag2Ga4", "space_group": "C2/m", "property": "optical response and colour of a metal", "method": {"name": "r²SCAN", "program": "dft", "known_error": "In our tests on 21 metals, its reflectance near 633 nm missed the measured one by 4 percentage points in the median, but by 19 to 28 in copper, TiN and AuAl₂, and in an earlier test by 38 in VN."}, "notes": ["The spectrum is that of independent particles, without local fields or spin–orbit coupling. The free electrons' damping isn't calculated, but taken as 0.1 eV. The transitions between bands are smeared by 0.1 eV, and their lifetimes, which would smooth peaks and dips, are left out.", "A reflectance is a flat surface's at normal incidence, and the colour is that of its mirror reflection in daylight. They and ε are means over polarisations. The film is free-standing and has that mean ε, and the sunlight is AM1.5G. The sphere is far smaller than the wavelength, and a value for a range is a mean over photon energy.", "r²SCAN puts the filled d bands of Ag too high, so any transitions from them begin too low, in a true metal by some tenths of an eV. r²SCAN misplaces the f levels of La, so the transitions from or to them are unreliable.", "The lowest plasmon is taken as the first energy at which ε₁ rises through zero with an ε₂ under 2, or under 5 if that zero is sharp. The strongest peak of energy loss can lie far higher. Over 8 eV ε₁ often grazes zero, so the plasmon can be many eV wide, and another zero could have counted. Its energy hasn't been tested against measurement."], "values": {"unscreened_plasma_energy_of_free_electrons_eV": 2.52, "least_unscreened_plasma_energy_over_polarisations_eV": 2.31, "polarisation_of_plasmon_and_onset": "in the direction in which the crystal conducts best", "lowest_plasmon_eV": 12.37, "interband_onset_eV": null, "reflectance_percent": {"450 nm": 53, "550 nm": 55, "633 nm": 59, "650 nm": 59}, "permittivity_at_633_nm": {"ε1": -3.1, "ε2": 23}, "interband_ε2": {"0.5 eV": 36, "0.75 eV": 22, "1 eV": 36, "1.25 eV": 37, "1.5 eV": 29, "2 eV": 22, "3 eV": 12, "5 eV": 8.0}, "plasmonic_quality_−ε1/ε2_at_633_nm": 0.14, "colour_CIELAB": {"L*": 79, "a*": 2, "b*": 3, "C*": 4}, "sunlight_absorbed_by_an_opaque_piece_percent": 44, "daylight_through_a_10_nm_film_percent": 25, "width_of_hyperbolic_range_eV": 0.0, "absorption_of_a_small_sphere_in_water_um2_per_um3": {"400 to 700 nm": 17, "700 to 1350 nm": 4.1}, "mean_interband_ε2_from_800_to_2500_nm": 31}, "structure": {"cell": {"a": 11.266, "b": 4.642, "c": 8.784, "beta": 111.32}, "sites": [["La", "2a", 0, 0, 0], ["La", "4i", 0.3278, 0, 0.3419], ["Ag", "4i", 0.3995, 0, 0.7304], ["Ga", "4i", 0.0275, 0, 0.3665], ["Ga", "4i", 0.2579, 0, 0.9236]], "relaxed_in": "r²SCAN", "starting_structure": "a calculated one from the Alexandria database"}, "ground_state": {"method": "r²SCAN", "program": "dft", "energy_above_hull_meV_per_atom": 42, "magnetic_order": "none"}, "notes_on_the_results": {"notes": ["The free electrons' plasma energy is 2.52 eV (2.8 at 7° from a, 2.5 nearly perpendicular to the ab plane and 2.3 along b). The plasmon is given for light polarised in the direction in which the crystal conducts best. That polarisation's ε₁ first rises through zero at 0.58 eV, but with an ε₂ of 25 that is too damped to count as a plasmon. The lowest zero that is sharp, or has little loss, is the plasmon at 12.37 eV.", "Up to 8 eV, the mean ε₂ of the transitions between bands has a local peak of 37 at 1.1 eV. For light polarised in the direction in which the crystal conducts best, the ε₂ of the transitions between bands is already over 1 at 0.3 eV, the lowest energy that is looked at, so no onset is given. A clear window, in which it stays under 1 just above the plasmon, is looked for only where the plasmon lies under 5 eV.", "At 633 nm, by axis, ε is −9.1 + 23i at 54° from c, −0.97 + 23i along b and 0.75 + 23i at 33° from a. Depending on the polarisation, the reflectance runs from 56 to 64%, a contrast of 8 points.", "The absorption of a small sphere of it in water has no strong, clear peak between 0.5 and 5 eV, but rises to 68 μm² per μm³ by 5 eV. The sphere's plasmon needs ε₁ near −3.5 and a small ε₂.", "From 1.30 eV to 2.61 eV, ε₁ is negative for one polarisation and positive for another, and that is the widest of several such stretches. But to count as hyperbolic it has to be larger in size than ε₂ in both, and no such range is 0.05 eV wide. Within that stretch it comes nearest at 1.70 eV, where ε is −7.0 + 29i at 48° from c and 6.0 + 26i at 27° from a."]}, "run_times": {"this_property": ["r²SCAN single point with independent-particle optics (9 atoms, 288 k-points, 158 bands, k·p interpolation between the k-points): 2.8 min on 4 vCPUs (AMD EPYC)."]}}